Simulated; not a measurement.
{"formula": "ScMn6AlGe5", "space_group": "P-6m2", "property": "relaxed structure and formation energy", "method": {"name": "r²SCAN", "program": "dft", "known_error": "On magnetic metals in our tests, it missed measured formation enthalpies by 0.08 eV per atom and volumes by 2% on average. Its competing phases and elements may have used any of our builds. Put on one zero, their energies agreed within 0.13 meV per atom in nine of ten, but about one magnetic run in fifty ended in another state."}, "notes": ["A learned potential took the relaxation's first steps, and DFT finished it. No distortion of lower symmetry was looked for, except any that an order of spins or orbitals brings, so the crystal may be unstable against one.", "The hull is built from a list of measured and predicted phases of these elements, in the same method. Most of those were relaxed by a learned potential and then loosely by DFT, which in a few left the potential's cell as it was.", "In our tests the cohesive energies of 22 transition metals missed by 0.4 eV per atom on average, and a compound carries its elements' errors in proportion.", "The states at the Fermi level are averaged over about 0.1 eV.", "A label such as Ge1 counts that element's sites, in the structure's order.", "The formation energy is relative to hcp Sc (ferromagnetic in r²SCAN, unlike the real metal; the moments lower that metal by about 40 meV per Sc atom), antiferromagnetic δ-Mn (lower in r²SCAN than its usual form), fcc Al and diamond Ge.", "Our list of phases has no other structure of this formula, so none was compared.", "r²SCAN can give a metal moments that are too large, or that the real one lacks, and can choose the wrong order.", "r²SCAN's large moments on Mn made several metals' volumes over 5% too large in our tests."], "caution": "Some of these results are doubtful; see the notes after them.", "structure": {"cell": {"a": 5.157, "c": 8.246}, "sites": [["Sc", "1a", 0, 0, 0], ["Mn", "6n", 0.5009, 0.4991, 0.2474], ["Al", "1d", "1/3", "2/3", 0.5], ["Ge", "1c", "1/3", "2/3", 0], ["Ge", "1e", "2/3", "1/3", 0], ["Ge", "1f", "2/3", "1/3", 0.5], ["Ge", "2g", 0, 0, 0.341]], "relaxed_in": "r²SCAN", "before_relaxation": {"source": "a calculated one, made by putting other elements into a structure from the Materials Project or the Crystallography Open Database and relaxing it with the learned potential PET-OMat", "space_group": "P-6m2", "cell": {"a": 5.089, "c": 8.195}, "sites": [["Sc", "1a", 0, 0, 0], ["Mn", "6n", 0.5007, 0.4993, 0.2463], ["Al", "1d", "1/3", "2/3", 0.5], ["Ge", "1c", "1/3", "2/3", 0], ["Ge", "1e", "2/3", "1/3", 0], ["Ge", "1f", "2/3", "1/3", 0.5], ["Ge", "2g", 0, 0, 0.3385]]}}, "values": {"formation_energy_eV_per_atom": -0.289, "energy_above_hull_meV_per_atom": 26, "cohesive_energy_eV_per_atom": 3.86, "band_gap_eV": 0.0, "states_at_fermi_level_per_eV_per_atom": 0.44, "unenhanced_sommerfeld_coefficient_mJ_per_K2_per_mol_of_atoms": 1.05, "density_g_per_cm3": 6.68, "volume_Å3_per_atom": 14.61, "magnetic_order": "antiferromagnetic", "kind_of_order_is_decided_in_this_method": true, "net_moment_μB_per_formula_unit": 0.0, "dimensions_of_bonding": 3, "is_polar": false, "nearest_neighbours_Å": {"Mn–Ge": 2.52, "Mn–Al": 2.57, "Ge–Ge": 2.62, "Sc–Ge": 2.81}, "neighbours": {"Sc": "8 Ge (2 at 2.81 and 6 at 2.98 Å) and 12 Mn at 3.29 Å", "Mn": "5 Ge at 2.52 to 2.69 Å, 4 Mn (2 at 2.56 and 2 at 2.59 Å), 1 Al at 2.57 Å and 2 Sc at 3.29 Å [distorted icosahedron]", "Al": "6 Mn at 2.57 Å and 9 Ge (3 at 2.98 and 6 at 3.25 Å)", "Ge1 and Ge2": "6 Mn at 2.52 to 2.53 Å, 3 Sc at 2.98 Å and 3 Ge at 2.98 Å", "Ge3": "6 Mn at 2.56 Å and 3 Al at 2.98 Å", "Ge4": "1 Ge at 2.62 Å, 6 Mn at 2.69 Å, 1 Sc at 2.81 Å and 3 Al at 3.25 Å"}, "lowest_mixture_of_other_formulas": [{"formula": "Mn5Ge3", "space_group": "P6_3/mcm", "share_of_atoms": 0.492, "formation_energy_eV_per_atom": -0.193, "structure_is_from": "the Materials Project"}, {"formula": "ScMnGe2", "space_group": "Pbam", "share_of_atoms": 0.308, "formation_energy_eV_per_atom": -0.553, "structure_is_from": "the Materials Project"}, {"formula": "MnAl", "space_group": "P4/mmm", "share_of_atoms": 0.154, "formation_energy_eV_per_atom": -0.324, "structure_is_from": "the Materials Project"}, {"formula": "Ge", "share_of_atoms": 0.046}], "energy_above_that_mixture_meV_per_atom": 26}, "notes_on_the_results": {"notes": ["In its magnetic order, a distortion shifts atoms by up to 0.09 Å, which is averaged out in the structure that is given."]}, "run_times": {"relaxation_and_ground_state": ["r²SCAN single point, 4 runs (13 atoms, spin-polarised): from 28 s (320 k-points, light settings) to 79 s (8×8×8 k-mesh, light settings) on 4 vCPUs, summing to 3.7 min.", "r²SCAN relaxation (13 atoms, 320 k-points, spin-polarised, 5 steps): 48 s on 4 vCPUs (AMD EPYC 9R45).", "r²SCAN relaxation, 2 runs (spin-polarised): 4 s (13 atoms, 320 k-points, 5 steps) and 7 s (26 atoms, 120 k-points, 6 steps) on one H100 GPU.", "r²SCAN relaxation, 3 runs (spin-polarised): from 12 s (13 atoms, 245 k-points, 5 steps) to 4.0 min (26 atoms, 108 k-points, 6 steps) on 16 vCPUs, summing to 5.1 min.", "r²SCAN single point, 18 runs: from 14 s (13 atoms, 320 k-points, light settings) to 4.5 min (26 atoms, 160 k-points, spin-polarised, light settings) on 4 vCPUs, summing to 27 min.", "r²SCAN single point, 5 runs (spin-polarised, light settings): from 4 s (26 atoms, 160 k-points) to 5 s (26 atoms, 256 k-points) on one H100 GPU, summing to 22 s.", "r²SCAN single point, 6 runs (spin-polarised): from 22 s (13 atoms, 600 k-points) to 72 s (26 atoms, 300 k-points) on 16 vCPUs (AMD EPYC), summing to 4.2 min.", "r²SCAN single point with band energies (26 atoms, 300 k-points, bands at 116 k-points, spin-polarised): 2.8 min on 16 vCPUs (AMD EPYC).", "Together these used 5.3 vCPU-hours and 33 s of an H100."]}}